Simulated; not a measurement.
{"formula": "BaSr7Mn2Ti6O24", "space_group": "Amm2", "property": "magnetic ordering temperature, exchange couplings and magnons", "method": {"name": "r²SCAN linear response, with a classical Monte Carlo", "program": "The DFT code and UppASD 6.0.2"}, "notes": ["The spins are turned slightly, with all the electrons free to relax, and the energy is mapped on E = −Σ J e·e over pairs of unit vectors, so a positive J favours parallel spins.", "The magnons are from linear spin-wave theory without anisotropy.", "The response leaves out the U with which the crystal was relaxed.", "The Curie–Weiss temperature is much rougher than an ordering temperature, and can have the wrong sign where couplings compete.", "A coupling's neighbours are the number of such pairs that an atom of its first site has, on average.", "With the same couplings, quantum spins S would have mean-field and Curie–Weiss temperatures (S + 1)/S times as large as these classical ones.", "The remaining notes are on the crystal's structure and ground state.", "In our tests on oxides, the gap in r²SCAN with a U missed measured ones by 0.5 eV on average, and was about as often too wide as too narrow.", "r²SCAN+U can choose the wrong magnetic order, or give one to a crystal that really has none."], "values": {"neel_temperature_K": 33, "mean_field_temperature_K": 127, "curie_weiss_temperature_K": -142, "model_keeps_the_order": true, "magnon_bandwidth_meV": 21, "fastest_magnon_speed_km_per_s": 13, "slowest_magnon_speed_km_per_s": 3.8, "mean_spins_with_what_they_induce_μB": {"Mn": 2.97}, "chief_couplings": [{"pair": "Mn–Mn", "distance_Å": 3.87, "neighbours": 1, "spins": "opposed", "J_meV": -17.2}, {"pair": "Mn–Mn", "distance_Å": 3.92, "neighbours": 1, "spins": "opposed", "J_meV": -15.5}, {"pair": "Mn–Mn", "distance_Å": 7.79, "neighbours": 6, "spins": "67% opposed", "J_meV": -0.6}]}, "structure": {"cell": {"a": 7.797, "b": 11.012, "c": 11.011}, "sites": [["Ba", "2a", 0, 0, 0.0005], ["Sr", "2a", 0, 0, 0.495], ["Sr", "2b", 0.5, 0, 0.0014], ["Sr", "2b", 0.5, 0, 0.4947], ["Sr", "4d", 0, 0.2466, 0.2474], ["Sr", "4e", 0.5, 0.2469, 0.2473], ["Mn", "4c", 0.2516, 0, 0.2486], ["Ti", "4c", 0.2512, 0, 0.7465], ["Ti", "8f", 0.2512, 0.2482, 0.4969], ["O", "2a", 0, 0, 0.2535], ["O", "2a", 0, 0, 0.7459], ["O", "2b", 0.5, 0, 0.2486], ["O", "2b", 0.5, 0, 0.7459], ["O", "4d", 0, 0.2468, 0.4973], ["O", "4e", 0.5, 0.2486, 0.4991], ["O", "8f", 0.252, 0.1222, 0.3715], ["O", "8f", 0.2502, 0.1249, 0.6221], ["O", "8f", 0.2529, 0.1242, 0.1275], ["O", "8f", 0.254, 0.1271, 0.8722]], "relaxed_in": "r²SCAN+U (U = 1.7 eV on Mn and 1.4 eV on Ti)", "starting_structure": "a calculated one from the Materials Project"}, "ground_state": {"method": "r²SCAN+U", "program": "dft", "energy_above_hull_meV_per_atom": 15, "magnetic_order": "antiferromagnetic"}, "notes_on_the_results": {"notes": ["In this calculation it is an insulator.", "All of one atom's couplings add up to: Mn +33.0 meV. In such a sum each counts as positive where it favours this order. The model fades them out between 7 and 14 Å, and each sum is of the faded ones, though the chief couplings are given whole. In the model, parallel spins lie 35 meV per spin above this order, with the structure held.", "In the model this order is stable against every small turn, so no spiral, canting or other order lies lower.", "The response is on a k-mesh of 36 points, with a smearing of 0.05 eV.", "For Cr, Mn, Fe and Ni, r²SCAN's couplings are usually too strong (judging by Alaei et al., arXiv:2504.15764). Classical spins order too low, which partly hides that in the temperature."]}, "run_times": {"this_property": ["r²SCAN single point (80 atoms, 16 k-points, spin-polarised, light settings): 35 s on 16 vCPUs (AMD EPYC).", "r²SCAN single point with exchange couplings (80 atoms, 36 k-points, spin-polarised): 15 min on 60 vCPUs (Intel Xeon).", "UppASD, classical Heisenberg Monte Carlo temperature scan with the model's ground state and spin waves (4 spins and 92 couplings per cell, supercells of some thousands of spins): 88 s on 2 vCPUs (AMD EPYC).", "Together these used 15 vCPU-hours."]}}